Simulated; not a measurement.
{"formula": "Ni(NO3)2", "space_group": "R-3", "property": "band gap and magnetic moments under pressure", "method": {"name": "r²SCAN+U (U = 2.4 eV on Ni), from cells of slightly less and more volume with the shape and atoms relaxed, at 0 K", "program": "dft", "known_error": "In our tests of r²SCAN on nine mostly stiff crystals without moments, the gap's dE/d ln V was on average 1.0 eV from the measured one and its dE/dP 7 meV per GPa, though a soft crystal's error per GPa can be many times that, and those tests say nothing of a magnet's slopes."}, "notes": ["The remaining notes are on the crystal's structure and ground state.", "In our tests on oxides of divalent Mn or Ni, the gap in r²SCAN with a U was mostly too narrow, by up to 1.8 eV.", "r²SCAN+U can choose the wrong magnetic order, or give one to a crystal that really has none."], "caution": "Some of these results are doubtful; see the notes after them.", "values": {"gap_slope_with_pressure_meV_per_GPa": null, "gap_slope_with_log_volume_eV": null, "least_direct_gap_slope_with_log_volume_eV": null, "log_moment_slope_with_log_volume": -0.03, "hydrostatic_bulk_modulus_GPa": 50.8}, "structure": {"cell": {"a": 10.371, "c": 12.689}, "sites": [["Ni", "3a", 0, 0, 0], ["Ni", "9e", 0.5, 0, 0], ["N", "6c", 0, 0, 0.3334], ["N", "18f", 0.0449, 0.2758, 0.1162], ["O", "18f", 0.0109, 0.6368, 0.6207], ["O", "18f", 0.0063, 0.883, 0.6666], ["O", "18f", 0.0331, 0.6037, 0.1425], ["O", "18f", 0.068, 0.1686, 0.1125]], "relaxed_in": "r²SCAN+U (U = 2.4 eV on Ni)", "starting_structure": "a calculated one from the Open Quantum Materials Database"}, "ground_state": {"method": "r²SCAN+U", "program": "dft", "energy_above_hull_meV_per_atom": 0, "band_gap_eV": 3.55, "magnetic_order": "ferromagnetic", "kind_of_order_is_decided_in_this_method": false}, "notes_on_the_results": {"notes": ["With 2% less and more volume (steps of 0.02 in ln V), and the shape and atoms relaxed, in the same magnetic order, the pressure changes by +1.06 and −0.97 GPa, which is a bulk modulus of 50.8 GPa. Each 1% of volume changes a by 0.37% and c by 0.25%.", "The r²SCAN+U gap changes by −39 meV when squeezed and by +24 meV when stretched. Those make no single slope. The squeezed side alone gives a dE/d ln V of 1.97 eV and the stretched side 1.18, and neither counts as a result.", "The least direct gap changes by −43 meV when squeezed and by +32 meV when stretched. Those make no single slope. The squeezed side alone gives a dE/d ln V of 2.17 eV and the stretched side 1.60, and neither counts as a result.", "The integral of the spin density's size, which is 0.23 μB per atom, changes by +0.05% when squeezed and by −0.06% when stretched, so d ln m/d ln V is −0.03. The net moment doesn't change.", "The remaining notes are on the crystal's structure and ground state.", "The magnetic order is undecided, since the lowest states are too close to rank with confidence.", "The gap depends on the order: in r²SCAN+U and on the same k-points, another state, with opposed spins and no net moment, has a gap that is 0.15 eV wider."]}, "run_times": {"this_property": ["r²SCAN+U relaxation in a fixed cell, 5 runs (36 atoms, 108 k-points, spin-polarised): from 32 s (3 steps) to 52 s (5 steps) on 16 vCPUs (AMD EPYC), summing to 3.5 min.", "r²SCAN+U single point with band energies, 3 runs (36 atoms, 108 k-points, spin-polarised): from 25 s (bands at 30 k-points) to 36 s (bands at 29 k-points) on 16 vCPUs (AMD EPYC), summing to 92 s.", "Together these used 80 vCPU-minutes."]}}